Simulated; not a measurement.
{"fragment": "CH3CHI", "formula": "C2H4I", "covered_by": "(Cp)*, 3 in the cell, or 1.9 a nm²", "abbreviations": {"Cp": "cyclopentadienyl, C5H5"}, "face": "Ir(111)", "about": "Part of a network of reactions for the thermal atomic layer deposition of Ir on itself. The slab was cut from the crystal at rev-vdW-DF2's lattice (a = 3.859 Å), and is 11.1 Å thick, with its lowest 67% of atoms held. In rev-vdW-DF2's tests of this slab with Cl, CO and an adatom, a finer k-mesh than the energies' moved an energy of adsorption by up to 0.02 eV (1.0%), a wider cell (where the site was the same) by 0.05 eV (2.3%), and more held layers by 0.06 eV (2.9%), where the percentages are of those energies' mean size.", "method": "Plane-wave PAW DFT in our DFT code. rev-vdW-DF2 made the structures and vibrations, from starts that learned potentials proposed, and r²SCAN+rVV10, optB88-vdW and RPBE are single points on those structures. optB88-vdW is close kin to rev-vdW-DF2, so their agreement shows little. RPBE has no dispersion, so it binds large fragments too weakly, to the slab and to each other. A star marks what is adsorbed. Energies are electronic, with no zero-point energy unless they say so. PET-MAD ran with D3 dispersion. The slab is Ir150, with its lowest 100 atoms held, in a cell of 1.61 nm² by 27.5 Å, with a dipole correction. Its k-mesh is 2×2 shifted for structures and 3×3 shifted for energies, which are extrapolated from a Gaussian smearing of 0.2 eV. Each energy had a search for lower electronic states. rev-vdW-DF2's also tested for a magnet, and the other methods have spin only where it found one. In a bond or a structure the slab's atoms are marked (s) and the layer's (l), and z is from the slab's highest atom under the layer alone. Atoms count as bonded within 1.22 times the sum of their covalent radii plus 0.1 Å, and hollows of different stacking aren't told apart. Wavenumbers are with the slab held still, so by the reduced mass the stretch of a bond to one of its atoms is too low, by up to about half where that atom is much the lighter. The layer is held still too, so the stretch of a heavy atom's bond to one of its light atoms can be several times too low. The layer's copies are spectators, and whatever the equation names is added to them. Every structure has that same count, which stay whole on the slab but are arranged anew, and its energy is taken against the layer alone, as its own search arranged it, which needn't be the lowest way. What is added can squeeze the spectators into the rest of a small cell, which can cost more than on a wide face at this coverage. Only a metal atom that is added, bare or in a complex, may bond to spectators, and not if one of its ligands is their like. Any other bond to one counts as another species, and so as another step. Whether such a layer would form, or last at a process's temperature, isn't tested here.", "the_layer_alone_in_rev-vdW-DF2": {"copies_by_their_bonds": {"C to 1 Ir (×5)": 3}}, "known_errors": ["Against 9 binding energies of H, O and small molecules on Ru, Rh and Ir, derived from measurements, the mean absolute error was 0.33 eV (29% of the mean size) in rev-vdW-DF2, 0.49 (43%) in r²SCAN+rVV10, 0.33 (29%) in optB88-vdW and 0.29 (25%) in RPBE. In rev-vdW-DF2, all of them were too strong. RPBE's error is mostly that of NH₃ and two alkanes, which it binds too weakly or not at all. In rev-vdW-DF2, 7 differences between them of over 0.2 eV (0.61 on average) were 25% off, and 100% had the right sign. So rev-vdW-DF2 missed our pass mark (0.2 eV and 25%, with differences under 50% off and 85% right in sign). Trends between faces are barely tested. No measured case had a halogen, a precursor or a large ligand, or was on Mo or a compound.", "That check is of clean faces. Among spectators only two values were checked, water's binding among O on Ru and CO's barrier to burning among O on Rh (with 0.44 of a layer, against the measured 0.5), and the mean absolute error was 0.18 eV (20% of the mean size) in rev-vdW-DF2, 0.33 (37%) in r²SCAN+rVV10, 0.18 (21%) in optB88-vdW and 0.27 (30%) in RPBE. These are too few for a pass.", "A lower arrangement may exist. A fragment that is no step's reactant has seldom had such a start.", "Of 161 random states and tops on covered faces, a search twice as long from another seed found one lower by over 0.1 eV for 29 (18%), by 1.12 eV at most, and only a higher one for 25. It found one for 1 of the 2 that had none.", "In 14 random cases with no spin in the narrower cells, VASP's r²SCAN+rVV10 gave the saddles' heights over their two ends within 0.008 eV of this program's on average (1.0% of their mean size), and 0.04 eV at worst."], "search": "The learned potential PET-MAD relaxed 56 starts, and then 32 changes to the lowest. Some were set aside, as it broke up (49 starts); it bonded to a spectator (3 starts). Another learned potential relaxed the lowest again. DFT relaxed 2 of the proposed structures.", "reaction": "2 CH4(g) + HI(g) → CH3CHI* + 2.5 H2(g)", "its_energy_eV": {"covered": {"rev-vdW-DF2": 0.64, "r²SCAN+rVV10": 0.53, "optB88-vdW": 0.61, "RPBE": 2.42, "range": "1.89 eV, 180% of their mean size (0.11 eV without RPBE)", "signs": "agree"}}, "in_rev-vdW-DF2": {"bonded": "C to 1 Ir; I to 1 Ir", "bonds_to_the_slab_Å": {"C5–Ir(s)": [2.04], "I7–Ir(s)": [2.73]}, "own_bonds_Å": {"C1–H2": 1.1, "C1–H3": 1.1, "C1–H4": 1.1, "C1–C5": 1.51, "C5–H6": 1.1, "C5–I7": 2.31}, "bader_charge_e": -0.08, "bader_charges_e": {"C1": 0.03, "H2": 0.01, "H3": 0.01, "H4": -0.0, "C5": -0.2, "H6": 0.04, "I7": 0.04}, "work_function_eV": {"the_layer_alone": 4.04, "with_it": 3.97}, "wavenumbers_cm-1": "43 82 101 109 206 269 320 343 483 930 962 999 1053 1225 1330 1409 1420 2903 2958 2963 3001", "to_the_nearest_spectators_Å": ["H2–H(l) 1.95", "I7–H(l) 2.54", "I7–H(l) 2.86"], "structure_Å": "C1 0.00 0.00 2.93; H2 0.27 -1.06 2.76; H3 0.89 0.62 2.73; H4 -0.30 0.11 3.98; C5 -1.13 0.31 1.97; H6 -2.04 -0.25 2.24; I7 -1.91 2.40 2.55; Ir(s) -0.89 0.48 -0.04; Ir(s) -2.25 2.86 -0.11; H(l) 2.20 -1.20 2.52; H(l) -3.88 4.00 2.54; H(l) -1.14 5.15 2.58"}, "notes": ["On the clean face it relaxed to CH3CH* + I*.", "Some of the clean face's values are from a cell of another width."], "run_times": ["a search for a fragment's layers with the learned potential PET-MAD (230 atoms): 4,885 s on 16 vCPUs (AMD EPYC).", "anneals by molecular dynamics, and relaxations with a learned potential, and not DFT (180 atoms): 146 s on one shared H100.", "relaxations with a learned potential, and not DFT, 2 runs (180 to 187 atoms): 1 s each on one shared H100.", "rev-vdW-DF2 relaxation of a slab in our DFT code, 6 runs (180 to 187 atoms): 257 to 684 s each on 16 vCPUs (AMD EPYC, Intel Xeon).", "a run of our DFT code that needed more memory, 3 runs (180 to 187 atoms): 338 to 836 s each on 16 vCPUs (AMD EPYC, Intel Xeon).", "rev-vdW-DF2 single point on a slab in our DFT code, with a search for lower electronic states, 3 runs (180 to 187 atoms): 776 to 957 s each on 32 vCPUs (AMD EPYC, Intel Xeon).", "a search for a fragment's poses with the learned potential PET-MAD (157 atoms): 689 s on 16 vCPUs (Intel Xeon).", "a search for a fragment's poses among spectators with the learned potential PET-MAD (187 atoms): 1,048 s on 16 vCPUs (AMD EPYC).", "r²SCAN+rVV10 single point on a slab in our DFT code, with a search for lower electronic states, 2 runs (180 to 187 atoms): 622 to 1,218 s each on 16 vCPUs (AMD EPYC, Intel Xeon).", "optB88-vdW single point on a slab in our DFT code, with a search for lower electronic states, 2 runs (180 to 187 atoms): 444 to 596 s each on 16 vCPUs (Intel Xeon).", "RPBE single point on a slab in our DFT code, with a search for lower electronic states, 2 runs (180 to 187 atoms): 417 to 559 s each on 16 vCPUs (Intel Xeon).", "rev-vdW-DF2 single point on a slab in our DFT code, with a search for lower electronic states (180 atoms): 213 s on 16 vCPUs (Intel Xeon).", "rev-vdW-DF2 force constants of an adsorbate by finite differences in our DFT code, 2 runs (187 atoms): 1,583 to 1,645 s each on 16 vCPUs (Intel Xeon)."]}